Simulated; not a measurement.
{"series": "surface segregation, as the dopant changes (its sublattice: anion sites; crystal: InAs; face: (111)B-2×2; cover: none)", "what_changes": "the dopant", "about": "These values are gathered from the members' own records, and the series may have further members that aren't given here. A pair of members is compared in the methods that have both. The methods disagree on it if two put it in opposite orders, each by more than any stated margin, and it's otherwise too close to tell if one is within that margin. Signs are counted likewise. A percentage is null where the mean size is within the margin. Agreement between methods doesn't show that they're right.", "quantities": [{"quantity": "the segregation energy from a deep layer to the lowest site in the outermost layer of the atoms that it replaces, with any cover left in place, in eV", "methods_and_checks": ["Plane-wave PAW DFT on slabs in the DFT code, with no zero-point terms. The structures were relaxed with r²SCAN+rVV10, and any other method is a single point on those. This sort of step missed our check against measurements. Against 6 measured segregation enthalpies on Si(001) and Ge(001), r²SCAN+rVV10 was off by 0.29 eV on average (53% of their mean size), and too low in 4. On the same structures the error was 0.30 eV (53%) in HSE06-D3(BJ), 0.26 eV (47%) in rev-vdW-DF2, 0.28 eV (51%) in RPBE. Of 9 differences over 0.3 eV between those cases, r²SCAN+rVV10 had the right sign in 8, and was off by 0.39 eV (72%) on average. The references are all one laboratory's, from growth that may not have reached equilibrium, and no compound was checked. RPBE has no dispersion term, so can put a state that dispersion binds, as it does a large adsorbed molecule, far too high. The methods' agreement is therefore also counted without it. "], "members": [{"member": "C", "r²SCAN+rVV10": -0.48, "HSE06-D3(BJ)": -0.88, "rev-vdW-DF2": -0.07, "RPBE": -0.08}, {"member": "P", "r²SCAN+rVV10": 0.14, "HSE06-D3(BJ)": 0.11, "rev-vdW-DF2": 0.17, "RPBE": 0.2, "ωB97M-V": 0.12}, {"member": "Sb", "r²SCAN+rVV10": -0.43, "HSE06-D3(BJ)": -0.33, "rev-vdW-DF2": -0.4, "RPBE": -0.46}], "agreement": {"margin": 0.03, "all methods but RPBE": {"on_each_member's_sign": {"agree": 3, "disagree": 0}, "on_each_pair's_order": {"agree": 2, "disagree": 1}}, "all methods": {"on_each_member's_sign": {"agree": 3, "disagree": 0}, "on_each_pair's_order": {"agree": 2, "disagree": 1}}, "HSE06-D3(BJ) against r²SCAN+rVV10": {"on_each_member's_sign": {"agree": 3, "disagree": 0}, "on_each_pair's_order": {"agree": 3, "disagree": 0}, "mean_difference": -0.11, "mean_absolute_difference_as_percent_of_the_mean_size": 50.5, "mean_absolute_difference_in_changes_between_members_as_percent_of_their_mean_size": 80.6}, "rev-vdW-DF2 against r²SCAN+rVV10": {"on_each_member's_sign": {"agree": 3, "disagree": 0}, "on_each_pair's_order": {"agree": 2, "disagree": 1}, "mean_difference": 0.157, "mean_absolute_difference_as_percent_of_the_mean_size": 44.8, "mean_absolute_difference_in_changes_between_members_as_percent_of_their_mean_size": 61.3}, "RPBE against r²SCAN+rVV10": {"on_each_member's_sign": {"agree": 3, "disagree": 0}, "on_each_pair's_order": {"agree": 2, "disagree": 1}, "mean_difference": 0.143, "mean_absolute_difference_as_percent_of_the_mean_size": 46.7, "mean_absolute_difference_in_changes_between_members_as_percent_of_their_mean_size": 69.4}}}, {"quantity": "the segregation energy from a deep layer to the lowest site in the second outermost layer of the atoms that it replaces, with any cover left in place, in eV", "methods_and_checks": ["Plane-wave PAW DFT on slabs in the DFT code, with no zero-point terms. The structures were relaxed with r²SCAN+rVV10, and any other method is a single point on those. This sort of step missed our check against measurements. Against 6 measured segregation enthalpies on Si(001) and Ge(001), r²SCAN+rVV10 was off by 0.29 eV on average (53% of their mean size), and too low in 4. On the same structures the error was 0.30 eV (53%) in HSE06-D3(BJ), 0.26 eV (47%) in rev-vdW-DF2, 0.28 eV (51%) in RPBE. Of 9 differences over 0.3 eV between those cases, r²SCAN+rVV10 had the right sign in 8, and was off by 0.39 eV (72%) on average. The references are all one laboratory's, from growth that may not have reached equilibrium, and no compound was checked. RPBE has no dispersion term, so can put a state that dispersion binds, as it does a large adsorbed molecule, far too high. The methods' agreement is therefore also counted without it. "], "members": [{"member": "C", "r²SCAN+rVV10": 0.03, "HSE06-D3(BJ)": 0.01, "rev-vdW-DF2": 0.03, "RPBE": -0.05}, {"member": "P", "r²SCAN+rVV10": 0.02, "HSE06-D3(BJ)": 0.01, "rev-vdW-DF2": 0.02, "RPBE": 0.01, "ωB97M-V": 0.03}, {"member": "Sb", "r²SCAN+rVV10": -0.23, "HSE06-D3(BJ)": -0.2, "rev-vdW-DF2": -0.22, "RPBE": -0.19}], "agreement": {"margin": 0.03, "all methods but RPBE": {"on_each_member's_sign": {"agree": 1, "disagree": 0, "too_close_to_tell": 2}, "on_each_pair's_order": {"agree": 2, "disagree": 0, "too_close_to_tell": 1}}, "all methods": {"on_each_member's_sign": {"agree": 1, "disagree": 0, "too_close_to_tell": 2}, "on_each_pair's_order": {"agree": 2, "disagree": 0, "too_close_to_tell": 1}}, "HSE06-D3(BJ) against r²SCAN+rVV10": {"on_each_member's_sign": {"agree": 1, "disagree": 0, "too_close_to_tell": 2}, "on_each_pair's_order": {"agree": 2, "disagree": 0, "too_close_to_tell": 1}, "mean_difference": 0.0, "mean_absolute_difference_as_percent_of_the_mean_size": 21.4, "mean_absolute_difference_in_changes_between_members_as_percent_of_their_mean_size": 19.2}, "rev-vdW-DF2 against r²SCAN+rVV10": {"on_each_member's_sign": {"agree": 1, "disagree": 0, "too_close_to_tell": 2}, "on_each_pair's_order": {"agree": 2, "disagree": 0, "too_close_to_tell": 1}, "mean_difference": 0.00333, "mean_absolute_difference_as_percent_of_the_mean_size": 3.6, "mean_absolute_difference_in_changes_between_members_as_percent_of_their_mean_size": 3.8}, "RPBE against r²SCAN+rVV10": {"on_each_member's_sign": {"agree": 1, "disagree": 0, "too_close_to_tell": 2}, "on_each_pair's_order": {"agree": 2, "disagree": 0, "too_close_to_tell": 1}, "mean_difference": -0.0167, "mean_absolute_difference_as_percent_of_the_mean_size": 46.4, "mean_absolute_difference_in_changes_between_members_as_percent_of_their_mean_size": 46.2}}}]}